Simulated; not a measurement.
{"formula": "CuIrF6", "space_group": "C2/c", "property": "band gap and magnetic moments under pressure", "method": {"name": "r²SCAN, from cells of slightly less and more volume with the shape and atoms relaxed, at 0 K", "program": "The DFT code (and the DFT code for the ground state's spin–orbit coupling)", "known_error": "In our tests of r²SCAN on nine mostly stiff crystals without moments, the gap's dE/d ln V was on average 1.0 eV from the measured one and its dE/dP 7 meV per GPa, though a soft crystal's error per GPa can be many times that, and those tests say nothing of a magnet's slopes."}, "notes": ["The slopes leave out spin–orbit coupling, which can change them.", "The remaining notes are on the crystal's structure and ground state.", "The magnetic orders were compared without spin–orbit coupling, which is strong on Ir, and can change which is lowest.", "r²SCAN can choose the wrong magnetic order, or give one to a crystal that really has none."], "caution": "Some of these results are doubtful; see the notes after them.", "structure": {"cell": {"a": 4.867, "b": 8.532, "c": 9.318, "beta": 93.46}, "sites": [["Cu", "4e", 0, 0.3413, 0.25], ["Ir", "4a", 0, 0, 0], ["F", "8f", 0.1587, 0.1597, 0.1249], ["F", "8f", 0.1774, 0.1633, 0.6254], ["F", "8f", 0.1855, 0.4937, 0.1155]], "relaxed_in": "r²SCAN", "starting_structure": "a calculated one from the Alexandria database"}, "values": {"gap_slope_with_pressure_meV_per_GPa": null, "gap_slope_with_log_volume_eV": null, "least_direct_gap_slope_with_log_volume_eV": 2.38, "log_moment_slope_with_log_volume": 0.01, "hydrostatic_bulk_modulus_GPa": 45.7}, "ground_state": {"method": "r²SCAN", "program": "The DFT code, and the DFT code for spin–orbit coupling, in r²SCAN's locally collinear form", "energy_above_hull_meV_per_atom": null, "band_gap_eV": 0.24, "band_gap_with_spin_orbit_eV": 0.41, "magnetic_order": "ferromagnetic"}, "notes_on_the_results": {"notes": ["With 1% less and more volume (steps of 0.01 in ln V), and the shape and atoms relaxed, in the same magnetic order, the pressure changes by +0.48 and −0.44 GPa, which is a bulk modulus of 45.7 GPa. Each 1% of volume changes a by 0.45%, b by 0.38% and c by 0.18%, and the angles too.", "The r²SCAN gap changes by −23 meV when squeezed and by +18 meV when stretched. Those make no single slope. The squeezed side alone gives a dE/d ln V of 2.27 eV and the stretched side 1.76, and neither counts as a result.", "The least direct gap changes by −25 meV when squeezed and by +23 meV when stretched, so its dE/d ln V is 2.38 eV and its dE/dP is −52.1 meV per GPa.", "The integral of the spin density's size, which is 0.26 μB per atom, changes by −0.01% when squeezed and by +0.01% when stretched, so d ln m/d ln V is 0.01. The net moment doesn't change.", "The remaining notes are on the crystal's structure and ground state.", "The crystal's relaxation began in space group P-31c with 16 atoms in the primitive cell, and didn't keep that symmetry.", "Without a U, the gap in r²SCAN of a compound with moments on an open d shell can be several times too narrow.", "The two runs' gaps are 0.45 eV with the coupling and 0.29 eV without it, and the gap that is given adds that change to the ground state's own. With the coupling, single spins ended up to 56° from their starting order and axis, so its changes include that.", "With spin–orbit coupling, Ir's spin density can point many ways within each atom, and r²SCAN has no unique form for that. The run with it takes the locally collinear form, which follows the spin's direction at each point. The gap and Ir's spin can depend strongly on that choice, and on the code. The projected form, which is the DFT code's default and takes only the spin along one axis, tends to give narrower gaps, and the multicollinear form wider ones. None is known to be the most accurate."]}, "run_times": {"this_property": ["r²SCAN relaxation in a fixed cell, 9 runs (64 atoms, 56 k-points, spin-polarised): from 2.1 min (1 step) to 8.4 min (7 steps) on 16 vCPUs (AMD EPYC), summing to 41 min.", "r²SCAN single point, 3 runs (16 atoms, spin-polarised): from 17 s to 19 s (both of those: 256 k-points) on 16 vCPUs (AMD EPYC), summing to 53 s.", "r²SCAN single point with band energies, 3 runs (16 atoms, bands at 209 k-points, spin-polarised): from 31 s (256 k-points) to 38 s (240 k-points) on 16 vCPUs (AMD EPYC), summing to 1.8 min.", "Together these used 12 vCPU-hours."]}}